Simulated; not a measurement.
{"formula": "Ti4GaSiN2", "space_group": "P-6m2", "property": "electric field gradients and quadrupole couplings", "method": {"name": "r²SCAN", "program": "dft", "known_error": "In our tests on 74 crystals, 83 quadrupole couplings of various elements lay typically 10% from the measured ones, and within 25% four times in five, though small ones can be far off."}, "notes": ["The gradients are for atoms at rest. Vzz is the tensor's principal value of largest size. A coupling is the size of eQVzz/h, for the isotope's tabulated quadrupole moment Q (Stone, IAEA, INDC(NDS)-0833, 2021). A site's number counts its element's sites in the structure's order."], "caution": "Some of these results are doubtful; see the notes after them.", "values": {"sites": {"Ti1": {"Vzz_1e21_V_per_m2": 0.25, "asymmetry": 0.0, "isotope": "49Ti", "quadrupole_coupling_size_MHz": 1.5, "highest_NQR_line_MHz": 0.321}, "Ti2": {"Vzz_1e21_V_per_m2": 1.06, "asymmetry": 0.0, "isotope": "49Ti", "quadrupole_coupling_size_MHz": 6.32, "highest_NQR_line_MHz": 1.35}, "Ga": {"Vzz_1e21_V_per_m2": -14.4, "asymmetry": 0.0, "Vzz_axis": "along c", "isotope": "69Ga", "quadrupole_coupling_size_MHz": 59.7, "highest_NQR_line_MHz": 29.9}, "Si": {"Vzz_1e21_V_per_m2": -7.79, "asymmetry": 0.0}, "N": {"Vzz_1e21_V_per_m2": 0.16, "asymmetry": 0.0, "isotope": "14N", "quadrupole_coupling_size_MHz": 0.081, "highest_NQR_line_MHz": 0.061}}}, "structure": {"cell": {"a": 2.991, "c": 12.993}, "sites": [["Ti", "2g", 0, 0, 0.3459], ["Ti", "2h", "1/3", "2/3", 0.1665], ["Ga", "1a", 0, 0, 0], ["Si", "1d", "1/3", "2/3", 0.5], ["N", "2i", "2/3", "1/3", 0.2543]], "relaxed_in": "r²SCAN", "starting_structure": "a calculated one from the Open Quantum Materials Database"}, "ground_state": {"method": "r²SCAN", "program": "dft", "energy_above_hull_meV_per_atom": 45, "magnetic_order": "none"}, "notes_on_the_results": {"notes": ["By Löwdin's projections, Ga's p orbital along the axis of Vzz holds 1.08 electrons, and the two across it 0.67 each on average. These counts move charge from anions to cations, so they compare only between sites with like neighbours, and to about 0.03 electron. In our tests such counts followed large changes of a gradient, but not always those of about 10%.", "At Ti1, Ti2, Si and N, a coarser mesh of k-points may change the gradient by up to a quarter, or by 0.04 × 10²¹ V/m² where it is small."]}, "run_times": {"this_property": ["r²SCAN single point with electric field gradients (8 atoms, 5,103 k-points): 17 s on 16 vCPUs (AMD EPYC).", "r²SCAN single point with electric field gradients (8 atoms, 2,205 k-points): 21 s on 4 vCPUs (AMD EPYC).", "r²SCAN single point (8 atoms, 1,156 k-points): 23 s on 4 vCPUs (AMD EPYC).", "Together these used 7.5 vCPU-minutes."]}}